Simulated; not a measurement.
{"formula": "Ag3VSe4", "space_group": "Pmn2_1", "property": "refractive index and optical absorption", "method": {"name": "r²SCAN+rVV10 by independent particles, moved to HSE06's gap, without excitons, local fields, phonons or spin–orbit coupling", "program": "dft", "known_error": "In our tests on 54 crystals with direct gaps over 1.2 eV, it missed the refractive index measured below the gap by 3% on average, while Abbe numbers were about a quarter too high, and absorption near the edge was often only half the measured."}, "notes": ["The onsets share the error of HSE06's gap. In our tests on nine compounds of Cu with an early transition metal, HSE06 was usually too wide, by 0.3 eV on average, and in two such oxides of Ag it was within 0.25.", "Coordinates of k are in the reciprocal axes of the conventional cell.", "The remaining notes are on the crystal's structure and ground state.", "r²SCAN+rVV10 puts Cu's and Ag's filled d levels too high, so such a compound's gap is typically 0.6 to 1.1 eV too narrow, and can close."], "values": {"refractive_index_at_long_wavelengths": 3.32, "electronic_permittivity": 11.0, "refractive_index_at_589_nm": 3.57, "refractive_index_at_589_nm_by_polarisation": {"along a": 3.86, "along b": 3.26, "along c": 3.59}, "birefringence_at_long_wavelengths": 0.085, "birefringence_at_589_nm": 0.604, "abbe_number": null, "onset_of_direct_absorption_at_1_per_μm_eV": 1.39, "onset_above_band_gap_eV": 0.37, "onset_of_direct_absorption_at_10_per_μm_eV": 1.57, "direct_absorption_at_589_nm_per_μm": 36, "efficiency_of_an_ideal_solar_cell_0.5_μm_thick_by_direct_absorption_percent": 22.4}, "structure": {"cell": {"a": 7.985, "b": 7.068, "c": 7.009}, "sites": [["Ag", "2a", 0, 0.1456, 0], ["Ag", "4b", 0.2518, 0.3169, 0.489], ["V", "2a", 0, 0.8207, 0.5173], ["Se", "2a", 0, 0.1245, 0.6302], ["Se", "2a", 0, 0.8242, 0.1932], ["Se", "4b", 0.2367, 0.6658, 0.6216]], "relaxed_in": "r²SCAN+rVV10", "starting_structure": "a calculated one from the Alexandria database"}, "ground_state": {"method": "r²SCAN+rVV10", "program": "dft", "energy_above_hull_meV_per_atom": 59, "magnetic_order": "none"}, "notes_on_the_results": {"notes": ["Every transition is moved up by 0.51 eV, which makes the least direct gap 1.28 eV, as in HSE06. The band gap in HSE06 is 1.03 eV, and without phonons nothing is absorbed between the two.", "The transition across r²SCAN+rVV10's least direct gap, at the zone-boundary point k = (0, 0.5, 0), is forbidden or nearly so: its Kane energy 2|p|²/m is under 0.01 eV. The first transition at that point whose mean Kane energy is 1 eV or more lies 1.76 eV higher.", "Some polarisation reaches 1 per μm at 1.37 eV, and at 1.53 eV all of them do, a spread of 0.16 eV. By axis, it is first reached at 1.41 eV along a, 1.37 eV along b and 1.53 eV along c.", "Up to 8 eV, the mean ε₂, smoothed by 0.1 eV, has peaks of 12 at 2.0 eV, 12 at 2.9 eV and 5.4 at 6.8 eV.", "Light of 589 nm lies above the direct gap, so the index there is the real part of a complex one, which we haven't tested and which can change fast with the wavelength. The mean index doesn't rise from 656 nm to 486, where it is 4.06 and 3.33, so it has no Abbe number.", "Sunlight (AM1.5G) offers 46.8 mA/cm² above the band gap of 1.03 eV, of which a film 500 nm thick on a mirror, with no reflection at its front, absorbs 33.5 by direct transitions. With only the radiative loss of a perfect absorber with that gap, a film's efficiency would be 22.4%."]}, "run_times": {"this_property": ["HSE06 single point with band energies (16 atoms, 54 k-points, bands at 7 k-points): 29 s on 32 vCPUs (AMD EPYC).", "r²SCAN+rVV10 single point with independent-particle optics (16 atoms, 96 k-points, 48-point k-mesh for the optics, 217 bands, k·p interpolation between the k-points): 3.7 min on 4 vCPUs (Intel Xeon).", "r²SCAN+rVV10 single point with independent-particle optics (16 atoms, 96 k-points, 1 k-point for the optics, 34 empty bands): 22 s on 16 vCPUs (AMD EPYC).", "Together these used 36 vCPU-minutes."]}}